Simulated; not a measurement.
{"formula": "P2O5", "space_group": "Fdd2", "property": "lattice thermal conductivity", "of": {"temperature_K": 300}, "method": {"name": "the phonons' Boltzmann equation with three-phonon, four-phonon and isotope scattering, and wave-like tunnelling between branches, on forces from r²SCAN", "program": "The DFT code, and phono3py 4.13, with our own scripts for the force constants, the four-phonon rates and the isotopes' scattering", "known_error": "In our test of r²SCAN near 300 K on 44 crystals that are bonded in three dimensions, it lay typically 13% above single crystals' measured values and 50% above polycrystals', and one in ten was off by a factor of 2. Our first tests had four-phonon rates from the quartic constants alone. With this record's method, on r²SCAN's or r²SCAN+rVV10's forces from the DFT code, 68 crystals' conductivities near 300 K lay a median of 12% above their measured values, and missed them by a factor of 1.3 on average. Most of those have no molecular ion."}, "notes": ["The conductivity is a mean over directions, for the perfect lattice as it is at 0 K, whether or not that survives to this temperature.", "The force constants were fitted to the forces in 100 randomly displaced supercells, with Born charges found by perturbation theory with r²SCAN.", "The strongest bonds set the cubic forces' share, which says little of a loosely held atom.", "The carriers' medians are weighted by the heat that each mode carries, and that of the free path needn't be the product of the other two. These medians follow whichever modes still carry the heat, so more scattering can raise them.", "The carriers' speed along a direction is only its part that way, and the figures that name no direction are of the mean.", "Branches are counted from the lowest at each wavevector.", "The phonons' mesh has 540 wavevectors, and a listed mode's share of the heat is that of all its equivalent wavevectors together. The modes nearest Γ also stand for the longer waves that the mesh misses, so their shares, and those of the lowest frequencies, depend on the mesh.", "Tunnelling between branches is in the conductivity, and is left out of the shares of the heat and of the medians.", "The grains' walls are taken to scatter every phonon. The values by axis within one grain have the bulk crystal's tunnelling.", "An element's sites are numbered in the order in which the structure lists them.", "Wavevectors q are in the reciprocal axes of the conventional cell.", "The remaining notes are on the crystal's structure and ground state.", "A real form can lie above another if it is made at high pressure or temperature. DFT can also misrank two forms, as r²SCAN puts rutile above anatase, and hcp Co above bcc.", "The gap in r²SCAN is typically 20 to 30% too narrow, by our tests."], "values": {"conductivity_W_per_m_K": 4.9, "conductivity_by_axis_W_per_m_K": {"a": 6.7, "b": 4.8, "c": 3.1}, "isotopically_pure_conductivity_W_per_m_K": 4.9, "conductivity_in_100_nm_grains_W_per_m_K": 4.0, "conductivity_by_axis_within_one_100_nm_grain_W_per_m_K": {"a": 5.7, "b": 3.7, "c": 2.6}, "frequency_below_which_heat_is_carried_in_100_nm_grains_cm-1": {"50%": 152, "90%": 434}, "percent_of_heat_by_the_lowest_three_branches_in_100_nm_grains": 40, "lattice_thermal_diffusivity_mm2_per_s": 2.5, "isochoric_heat_capacity_MJ_per_m3_K": 1.95, "heat_carriers": {"median_free_path_nm": null, "median_speed_km_per_s": 2.7, "median_lifetime_ps": null, "percent_of_heat_capacity_that_carries_half_the_heat": null}, "heat_carriers_along_the_best_direction": {"median_speed_km_per_s": 2.4, "median_lifetime_ps": null, "percent_of_heat_capacity_that_carries_half_the_heat": null}, "heat_carriers_along_the_worst_direction": {"median_speed_km_per_s": 1.8, "median_lifetime_ps": null, "percent_of_heat_capacity_that_carries_half_the_heat": null}, "frequency_below_which_heat_is_carried_cm-1": {"50%": 98, "90%": 408}, "percent_of_heat_by_frequency_cm-1": {"0 to 50": 25, "50 to 100": 26, "100 to 150": 7, "150 to 200": 12, "200 to 250": 8, "250 to 300": 4, "300 to 350": 4, "350 to 400": 4, "400 to 450": 3, "450 to 500": 3, "over 500": 4}, "percent_of_heat_by_branch": {"1": 19, "2": 16, "3": 14, "4": 3, "5": 3, "6": 2, "7 to 42": 43}, "modes_that_carry_the_most_heat": [{"branch": 3, "at": "q = (0, 1/3, 1/9)", "equivalent_wavevectors": 4, "frequency_cm-1": 53, "speed_km_per_s": 6.5, "lifetime_ps": null, "percent_of_heat": null}, {"branch": 3, "at": "q = (0, 1/3, 0)", "equivalent_wavevectors": 2, "frequency_cm-1": 50, "speed_km_per_s": 6.6, "lifetime_ps": null, "percent_of_heat": null}, {"branch": 2, "at": "q = (1/5, 1/3, 0)", "equivalent_wavevectors": 4, "frequency_cm-1": 42, "speed_km_per_s": 3.3, "lifetime_ps": null, "percent_of_heat": null}, {"branch": 1, "at": "q = (1/5, 0, 1/9)", "equivalent_wavevectors": 4, "frequency_cm-1": 27, "speed_km_per_s": 3.3, "lifetime_ps": null, "percent_of_heat": null}, {"branch": 1, "at": "q = (1/5, 1/3, 1/9)", "equivalent_wavevectors": 8, "frequency_cm-1": 30, "speed_km_per_s": 2.8, "lifetime_ps": null, "percent_of_heat": null}, {"branch": 2, "at": "q = (0, 0, 1/9)", "equivalent_wavevectors": 2, "frequency_cm-1": 25, "speed_km_per_s": 3.5, "lifetime_ps": null, "percent_of_heat": null}, {"branch": 2, "at": "q = (1/5, 1/3, 1/9)", "equivalent_wavevectors": 8, "frequency_cm-1": 47, "speed_km_per_s": 3.0, "lifetime_ps": null, "percent_of_heat": null}, {"branch": 2, "at": "q = (1/5, 0, 1/9)", "equivalent_wavevectors": 4, "frequency_cm-1": 33, "speed_km_per_s": 3.5, "lifetime_ps": null, "percent_of_heat": null}], "heat_capacity_weighted_anharmonic_linewidth_percent_of_frequency": 1.3, "cubic_forces_at_classical_thermal_displacements_percent_of_harmonic": 13, "four_phonon_percent_of_heat_carrying_phonons_scattering": 6, "tunnelling_percent_of_conductivity": 8}, "structure": {"cell": {"a": 8.137, "b": 16.367, "c": 5.32}, "sites": [["P", "16b", 0.0802, 0.0753, 0], ["O", "8a", 0, 0, 0.1431], ["O", "16b", 0.0709, 0.3637, 0.4746], ["O", "16b", 0.0842, 0.3062, 0.0188]], "relaxed_in": "r²SCAN", "starting_structure": "a measured one from the Crystallography Open Database"}, "ground_state": {"method": "r²SCAN", "program": "dft", "energy_above_hull_meV_per_atom": 7, "magnetic_order": "none"}, "notes_on_the_results": {"notes": ["The isotopes' scattering is by Tamura's formula, with each atom's density of modes from our own sum over 23,809 wavevectors, in place of phono3py's widths.", "The four-phonon rates are our own sum of the golden rule. Beside the quartic constants, their amplitude has the cubic ones in second order, which cancel much of the quartic term where stiff bonds swing.", "Resonances, which the three-phonon rates already count, are subtracted from the four-phonon ones, and a rate that then falls below zero is set to zero.", "The conductivity along b may not be converged, since the mesh of phonons has no more wavevectors along b than the coarser one that checks it.", "In a piezoelectric crystal single modes' lifetimes are sensitive to the dynamical quadrupoles, which are left out. So the listed modes have no lifetimes or shares of the heat, and only the speed is given for the carriers.", "The conductivity would be 7% higher without four-phonon scattering, and unchanged in the relaxation-time approximation.", "Our own correction for the longest sound waves, which phono3py's mesh samples poorly, gives 9% of the conductivity.", "Tunnelling isn't calculated again for the mean values without four-phonon scattering, with one isotope of each element and in grains, but is held at 0.37 W/(m K).", "By the fitted force constants, the lowest optical mode at Γ is 85 cm⁻¹, with 66% of its kinetic energy on O (33% on O2 and 32% on O3) and 34% on P; and the lowest mode of the waves that double the cell, at the zone-boundary point q = (0, 1, 0), is 38 cm⁻¹, with 60% of its kinetic energy on O (31% on O3 and 20% on O2) and 40% on P. Under 40 cm⁻¹ the fit can be off by tens of cm⁻¹, and can hide a weak instability.", "A separate calculation of its harmonic spectrum, by frozen waves, found no imaginary mode at its own wavevectors.", "The remaining notes are on the crystal's structure and ground state.", "The crystal lies 7 meV per atom above another structure of this formula, a measured one (COD 2003536) in space group Pnma, whose strongest bonds, judged by their lengths, form layers."]}, "run_times": {"this_property": ["Drawing of randomly displaced supercells: 2 s on 4 vCPUs (AMD EPYC).", "r²SCAN single point, 48 runs: from 10 s (42 atoms, 6 k-points) to 40 s (70 atoms, 4 k-points) on 4 vCPUs (AMD EPYC), summing to 15 min.", "r²SCAN single point, 56 runs: from 6 s to 15 s (both of those: 56 atoms, 2×2×2 k-mesh) on 16 vCPUs (AMD EPYC), summing to 8.3 min.", "r²SCAN DFPT permittivity and Born charges with their ground state (14 atoms, 48 k-points, further k-points of its own for the field's response): 8 s on 16 vCPUs (AMD EPYC).", "phono3py and our own script, phonon Boltzmann transport with three-phonon scattering and randomly sampled four-phonon processes, after a fit of force constants to given forces (14 atoms, 540 three-phonon q-points): 14 min on 16 vCPUs (AMD EPYC).", "Together these used 6.9 vCPU-hours."]}}